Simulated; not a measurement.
{"formula": "Ca6CuGa5", "space_group": "Cmmm", "property": "optical response and colour of a metal", "method": {"name": "r²SCAN", "program": "dft", "known_error": "In our tests on 21 metals, its reflectance near 633 nm missed the measured one by 4 percentage points in the median, but by 19 to 28 in copper, TiN and AuAl₂, and in an earlier test by 38 in VN."}, "notes": ["The spectrum is that of independent particles, without local fields or spin–orbit coupling. The free electrons' damping isn't calculated, but taken as 0.1 eV. The transitions between bands are smeared by 0.1 eV, and their lifetimes, which would smooth peaks and dips, are left out.", "A reflectance is a flat surface's at normal incidence, and the colour is that of its mirror reflection in daylight. They and ε are means over polarisations. The film is free-standing and has that mean ε, and the sunlight is AM1.5G. The sphere is far smaller than the wavelength, and a value for a range is a mean over photon energy.", "The lowest plasmon is taken as the first energy at which ε₁ rises through zero with an ε₂ under 2, or under 5 if that zero is sharp. The strongest peak of energy loss can lie far higher. Over 8 eV ε₁ often grazes zero, so the plasmon can be many eV wide, and another zero could have counted. Its energy hasn't been tested against measurement."], "values": {"unscreened_plasma_energy_of_free_electrons_eV": 5.24, "least_unscreened_plasma_energy_over_polarisations_eV": 5.04, "polarisation_of_plasmon_and_onset": "none, as they are those of the mean ε", "lowest_plasmon_eV": 11.38, "interband_onset_eV": null, "reflectance_percent": {"450 nm": 54, "550 nm": 59, "633 nm": 65, "650 nm": 65}, "permittivity_at_633_nm": {"ε1": -9.0, "ε2": 11}, "interband_ε2": {"0.5 eV": 52, "0.75 eV": 25, "1 eV": 15, "1.25 eV": 14, "1.5 eV": 13, "2 eV": 11, "3 eV": 7.6, "5 eV": 4.7}, "plasmonic_quality_−ε1/ε2_at_633_nm": 0.79, "colour_CIELAB": {"L*": 82, "a*": 3, "b*": 6, "C*": 6}, "sunlight_absorbed_by_an_opaque_piece_percent": 31, "daylight_through_a_10_nm_film_percent": 39, "width_of_hyperbolic_range_eV": 0.0, "absorption_of_a_small_sphere_in_water_um2_per_um3": {"400 to 700 nm": 27, "700 to 1350 nm": 5.9}, "mean_interband_ε2_from_800_to_2500_nm": 20}, "structure": {"cell": {"a": 5.121, "b": 15.378, "c": 7.292}, "sites": [["Ca", "4k", 0, 0, 0.246], ["Ca", "8n", 0, 0.3359, 0.2488], ["Cu", "2b", 0.5, 0, 0], ["Ga", "2c", 0.5, 0, 0.5], ["Ga", "4i", 0, 0.1696, 0], ["Ga", "4j", 0, 0.1682, 0.5]], "relaxed_in": "r²SCAN", "starting_structure": "a calculated one from the Alexandria database"}, "ground_state": {"method": "r²SCAN", "program": "dft", "energy_above_hull_meV_per_atom": 80, "magnetic_order": "none"}, "notes_on_the_results": {"notes": ["The free electrons' plasma energy is 5.24 eV (5.4 along a, 5.3 along b and 5.0 along c). With the transitions between bands, the lowest plasmon lies at 11.38 eV, where the mean ε₁ rises through zero and ε₂, with the free electrons' part, is 0.32.", "Up to 8 eV, the mean ε₂ of the transitions between bands has a local peak of 4.9 at 5.3 eV. It is already over 1 at 0.3 eV, the lowest energy that is looked at, so no onset is given. A clear window, in which it stays under 1 just above the plasmon, is looked for only where the plasmon lies under 5 eV.", "The absorption of a small sphere of it in water has no strong, clear peak between 0.5 and 5 eV, but rises to 85 μm² per μm³ by 5 eV. The sphere's plasmon needs ε₁ near −3.5 and a small ε₂.", "The remaining notes are on the crystal's structure and ground state.", "The crystal's relaxation began in space group P2/m with 12 atoms in the primitive cell, and ended within 0.03 Å of the higher symmetry of space group Cmmm."]}, "run_times": {"this_property": ["r²SCAN single point with independent-particle optics (12 atoms, 192 k-points, 96-point k-mesh for the optics, 184 bands, k·p interpolation between the k-points): 52 s on 16 vCPUs (AMD EPYC)."]}}